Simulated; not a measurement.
{"formula": "Ta4Co2C", "space_group": "Fd-3m", "property": "vacancy", "of": {"defect": "Co vacancy", "charge": 0}, "method": {"name": "r²SCAN supercell, relaxed in a fixed cell", "program": "dft", "known_error": "In 25 pure metals the vacancy's energy was 0.3 eV from the measured one on average and up to 1.1 eV off; no alloy or metallic compound was checked, and of magnetic compounds only two oxides, whose O vacancies were 0.3 and 0.9 eV too high."}, "notes": ["It is in a ferromagnetic supercell of 56 atoms that repeats every 8.2 Å.", "In the compound the chemical potential of Co is at most its element's, and wherever it is lower, the vacancy costs less by as much.", "The values leave out spin–orbit coupling.", "The remaining notes are on the crystal's structure and ground state.", "r²SCAN puts the magnetic metals Cr, Fe and Co too low in energy beside many of their compounds, so one that has been made can seem unstable, most of all where that element is among its competing phases.", "r²SCAN can give a metal moments that are too large, or that the real one lacks, and can choose the wrong order."], "values": {"formation_energy_with_its_atom_put_in_its_element_eV": 1.88, "the_same_with_no_atom_moved_eV": 2.35, "element_as": "ferromagnetic fcc Co (space group Fm-3m, lower in r²SCAN than its usual form)", "change_of_net_moment_muB": -1.9}, "structure": {"origin_choice": 2, "cell": {"a": 11.626}, "sites": [["Ta", "16c", 0, 0, 0], ["Ta", "48f", 0.4389, 0.125, 0.125], ["Co", "32e", 0.2074, 0.2074, 0.2074], ["C", "16d", 0.5, 0.5, 0.5]], "relaxed_in": "r²SCAN", "starting_structure": "a calculated one from the Materials Project"}, "ground_state": {"method": "r²SCAN", "program": "dft", "energy_above_hull_meV_per_atom": 22, "magnetic_order": "ferromagnetic"}, "notes_on_the_results": {"notes": ["Relaxing moves the nearest atoms: 9 Ta by between 0.19 Å inwards and 0.06 Å outwards; 3 Co by 0.12 Å outwards.", "A learned potential (PET-OMat) gave DFT its first guess, and found no other low minimum by pushing the atoms around this vacancy."]}, "run_times": {"this_property": ["The learned potential PET-OMat, relaxations of a supercell with a vacancy (55 atoms, 1 defect position): 38 s on 16 vCPUs (AMD EPYC).", "r²SCAN relaxation in a fixed cell, 2 runs (25 k-points, spin-polarised, 5 steps): 1.8 min (55 atoms) and 2.1 min (56 atoms) on 16 vCPUs (AMD EPYC).", "r²SCAN single point, 3 runs (spin-polarised): from 68 s (55 atoms, 25 k-points) to 6.6 min (55 atoms, 196 k-points) on 16 vCPUs (AMD EPYC), summing to 13 min.", "r²SCAN single point (28 atoms, 50 k-points, spin-polarised): 45 s on 4 vCPUs (AMD EPYC).", "Together these used 4.8 vCPU-hours.", "Its runs, timed or not, include those on the perfect crystal, but not any shared ones behind its element's energy."]}}